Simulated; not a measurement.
{"formula": "Ca2Ni3PdAs4", "space_group": "P-4m2", "property": "orbital make-up of the electronic states", "method": {"name": "r²SCAN, with Löwdin's projections of the states", "program": "our DFT code", "known_error": "In our tests on 61 crystals, our DFT code and VASP agreed within 0.05 eV on a centre and 1 point on a share nine times in ten, but another choice of orbitals often changes a share by 10 to 60% of itself, and typically moves a centre by 0.1 eV, or by 0.3 for an early metal's d and 0.7 for a metal's p."}, "notes": ["Our DFT code projects the states on free atoms' orbitals, made orthogonal by Löwdin's method, and our own script averages over energy, so counts and shares are approximate.", "A shell's centre is the mean energy of the middle 80% of its filled states, over all its element's atoms, and its marks are the means around their 10% and 90% points. Its count includes its share of the bonds, so a formally empty shell has one too.", "Energies are from the Fermi level, and states are counted down to −12 eV, or −17 for As 4s and As 4p. A shell may have gaps between its marks, so its centre is a mean and needn't be a level. Weight in a distant band can pull a mark far out, and the centre too.", "Densities of states are of both spins, and are converged to about 5%, except beside narrow peaks and in dips. Those at the Fermi level are averaged over about 0.1 eV, so beside a steep edge they take in its tail.", "The rest of the states lies in shells that aren't named, such as most elements' outer s, or in no orbital, as between the atoms. Most metals' empty p shells aren't projected on, so their neighbours' counts and shares take in part of that weight.", "The empty d shell of Ca is projected on for the shares, and not for the counts.", "The d shell of Ca is wide enough to take in part of the neighbours' states, so its weight at the Fermi level can be too high."], "structure": {"cell": {"a": 4.185, "c": 9.61}, "sites": [["Ca", "2g", 0, 0.5, 0.2531], ["Ni", "1a", 0, 0, 0], ["Ni", "2g", 0, 0.5, 0.6166], ["Pd", "1b", 0.5, 0.5, 0], ["As", "1c", 0.5, 0.5, 0.5], ["As", "1d", 0, 0, 0.5], ["As", "2g", 0, 0.5, 0.8581]], "relaxed_in": "r²SCAN", "starting_structure": "a calculated one from the Alexandria database"}, "values": {"filled_shells": {"Ni 3d": {"electrons_per_atom": 8.9, "centre_eV": -2.02, "lower_mark_eV": -3.9, "upper_mark_eV": -0.8}, "Pd 4d": {"electrons_per_atom": 9.3, "centre_eV": -3.55, "lower_mark_eV": -5.2, "upper_mark_eV": -1.5}, "As 4s": {"electrons_per_atom": 1.7, "centre_eV": -11.58, "lower_mark_eV": -13.1, "upper_mark_eV": -6.0}, "As 4p": {"electrons_per_atom": 4.0, "centre_eV": -3.94, "lower_mark_eV": -6.1, "upper_mark_eV": -0.9}}, "states_at_the_fermi_level_per_eV_per_atom": 0.52, "mean_states_per_eV_per_atom_in_ranges_from_the_fermi_level": {"−1.5 to 0 eV": 0.81, "−0.3 to 0 eV": 0.69, "0 to 0.3 eV": 0.38, "0 to 1.5 eV": 0.35}, "shares_at_the_fermi_level_percent": {"Ni 3d": 39, "As 4p": 32, "Ca 3d": 10, "Pd 4d": 8, "As 4s": 4, "the rest": 7}, "states_at_the_fermi_level_per_eV_per_atom_of_its_element": {"Ca 3d": 0.25, "Ni 3d": 0.68, "Pd 4d": 0.44, "As 4s": 0.054, "As 4p": 0.41}}, "ground_state": {"method": "r²SCAN", "program": "our DFT code", "energy_above_hull_meV_per_atom": 10, "magnetic_order": "none"}, "notes_on_the_results": {"notes": ["Within 1.5 eV of the Fermi level the density of states, per eV and atom and averaged over about 0.1 eV, is highest (1.65) at the lower end of that range. Within 1.5 eV of the Fermi level it is lowest (0.21) at the upper end of that range."]}, "run_times": {"this_property": ["Our DFT code, r²SCAN single point with density of states, 2 runs (10 atoms, 324 k-points, 1,792-point k-mesh for the density of states): 32 to 33 s each on 16 vCPUs (AMD EPYC).", "Of these, the runs added for the analysis of the shells (methods run: r²SCAN) used 8.5 vCPU-minutes.", "Of these, the runs added for the analysis of the Fermi level (methods run: r²SCAN) used 8.8 vCPU-minutes.", "A calculation may also rest on runs that weren't added for it."]}}